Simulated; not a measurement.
{"formula": "LiMnO(PO4)", "space_group": "P-1", "property": "effective masses", "method": {"name": "r²SCAN+U without spin–orbit coupling or phonons, as the bare bands' conductivity masses, averaged over each edge's carriers at 300 K", "program": "The DFT code and BoltzTraP2 26.3.1"}, "notes": ["A carrier's mass is the harmonic mean over directions.", "The distance to the next band is the least at one k-point, among the states within 0.1 eV of the edge.", "The moments are held in their order, which a real crystal may have lost at 300 K. Another order, even of nearly the same energy, can halve or double a heavy mass.", "Values are capped at 50 mₑ. A heavier mass is only rough, and the interpolation's noise can make it far too light.", "These masses can depend strongly on the U, and with the same U two codes differed by a quarter in one of our tests. Real carriers in such a crystal may hop as small polarons, which are left out.", "The remaining notes are on the crystal's structure and ground state.", "In our tests on oxides, the gap in r²SCAN with a U missed measured ones by 0.5 eV on average, and was about as often too wide as too narrow.", "r²SCAN+U can choose the wrong magnetic order, or give one to a crystal that really has none."], "caution": "Some of these results are doubtful; see the notes after them.", "structure": {"cell": {"a": 5.089, "b": 5.196, "c": 6.82, "alpha": 106.54, "beta": 106.98, "gamma": 99.7}, "sites": [["Li", "2i", 0.2751, 0.6523, 0.2514], ["Mn", "1a", 0, 0, 0], ["Mn", "1b", 0, 0, 0.5], ["P", "2i", 0.3217, 0.649, 0.757], ["O", "2i", 0.1016, 0.9466, 0.2601], ["O", "2i", 0.1054, 0.666, 0.8764], ["O", "2i", 0.2583, 0.7874, 0.5831], ["O", "2i", 0.3094, 0.3412, 0.648], ["O", "2i", 0.3739, 0.2281, 0.0744]], "relaxed_in": "r²SCAN+U (U = 1.7 eV on Mn)", "starting_structure": "a calculated one from the Materials Project"}, "values": {"electron_mass_mₑ": 2.9, "electron_masses_by_direction_mₑ": {"at 26° from the normal to the bc plane": 1.3, "at 20° from [1−10]": 5.4, "at 17° from c": 28}, "electron_density_of_states_mass_mₑ": 4.0, "effective_density_of_conduction_states_at_300_K_per_cm3": 2e+20, "distance_to_the_next_conduction_band_of_its_spin_eV": 0.15, "hole_mass_mₑ": 3.8, "hole_masses_by_direction_mₑ": {"at 2° from c": 1.4, "at 25° from [110]": 21, "at 3° from [1−10]": "over 50"}, "hole_density_of_states_mass_mₑ": 11, "effective_density_of_valence_states_at_300_K_per_cm3": 8.9e+20, "distance_to_the_next_valence_band_of_its_spin_eV": 0.0}, "ground_state": {"method": "r²SCAN+U", "program": "dft", "energy_above_hull_meV_per_atom": 18, "magnetic_order": "antiferromagnetic"}, "notes_on_the_results": {"notes": ["Holes: 1.36 mₑ at 2° from c, 20.9 at 25° from [110] and 100 at 3° from [1−10], with a harmonic mean of 3.79. Their density-of-states mass, with all bands and valleys, is 10.8 mₑ. At the edge's own wavevector, the next band of its spin lies 0.07 eV lower. Among the states within 0.1 eV of the edge, that vertical distance falls to zero.", "The gap of these bands, 1.53 eV, is well under HSE06's, 2.75, but HSE06 can overstate the gaps of such compounds, so either may be the nearer.", "The magnetic cell is twice as large as the crystal's primitive cell. That folds the bands, so the next band can be the same one, brought from another wavevector."], "on_the_method": {"known_error": "We have no test on magnets or on bands as narrow as its holes', whose masses depend strongly on the functional and the U, and whose real carriers often hop as small polarons."}}, "run_times": {"this_property": ["r²SCAN+U single point with band energies, 6 runs (32 atoms, 140 k-points, spin-polarised): from 33 s (bands at 1 k-point) to 84 s (bands at 320 k-points) on 16 vCPUs (AMD EPYC), summing to 6.3 min.", "BoltzTraP2, band interpolation and Boltzmann transport (32 atoms, 10 bands, 615 irreducible k-points): 10 s on 4 vCPUs (AMD EPYC).", "Together these used 1.7 vCPU-hours."]}}